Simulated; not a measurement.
{"formula": "RuRh2Pt", "space_group": "P4/mmm", "property": "orbital make-up of the electronic states", "method": {"name": "r²SCAN, with Löwdin's projections of the states", "program": "our DFT code", "known_error": "In our tests on 61 crystals, our DFT code and VASP agreed within 0.05 eV on a centre and 1 point on a share nine times in ten, but another choice of orbitals often changes a share by 10 to 60% of itself, and typically moves a centre by 0.1 eV, or by 0.3 for an early metal's d and 0.7 for a metal's p."}, "notes": ["Our DFT code projects the states on free atoms' orbitals, made orthogonal by Löwdin's method, and our own script averages over energy, so counts and shares are approximate.", "A shell's centre is the mean energy of the middle 80% of its filled states, over all its element's atoms, and its marks are the means around their 10% and 90% points. Its count includes its share of the bonds, so a formally empty shell has one too.", "Energies are from the Fermi level, and states are counted down to −12 eV. A shell may have gaps between its marks, so its centre is a mean and needn't be a level. Weight in a distant band can pull a mark far out, and the centre too.", "Densities of states are of both spins, and are converged to about 5%, except beside narrow peaks and in dips. Those at the Fermi level are averaged over about 0.1 eV, so beside a steep edge they take in its tail.", "The rest of the states lies in shells that aren't named, such as most elements' outer s, or in no orbital, as between the atoms. Most metals' empty p shells aren't projected on, so their neighbours' counts and shares take in part of that weight.", "These states are calculated without spin–orbit coupling, which would split Pt 5d."], "structure": {"cell": {"a": 2.698, "c": 7.717}, "sites": [["Ru", "1a", 0, 0, 0], ["Rh", "2h", 0.5, 0.5, 0.2382], ["Pt", "1b", 0, 0, 0.5]], "relaxed_in": "r²SCAN", "starting_structure": "a calculated one from the Alexandria database"}, "values": {"filled_shells": {"Ru 4d": {"electrons_per_atom": 7.1, "centre_eV": -3.29, "lower_mark_eV": -5.7, "upper_mark_eV": -0.7}, "Rh 4d": {"electrons_per_atom": 8.1, "centre_eV": -3.07, "lower_mark_eV": -5.7, "upper_mark_eV": -0.7}, "Pt 5d": {"electrons_per_atom": 8.9, "centre_eV": -3.65, "lower_mark_eV": -6.1, "upper_mark_eV": -0.9}}, "states_at_the_fermi_level_per_eV_per_atom": 0.94, "mean_states_per_eV_per_atom_in_ranges_from_the_fermi_level": {"−1.5 to 0 eV": 1.2, "−0.3 to 0 eV": 1.13, "0 to 0.3 eV": 0.89, "0 to 1.5 eV": 1.05}, "shares_at_the_fermi_level_percent": {"Rh 4d": 51, "Ru 4d": 24, "Pt 5d": 19, "the rest": 6}, "states_at_the_fermi_level_per_eV_per_atom_of_its_element": {"Ru 4d": 0.9, "Rh 4d": 0.97, "Pt 5d": 0.7}}, "ground_state": {"method": "r²SCAN", "program": "our DFT code", "energy_above_hull_meV_per_atom": 0, "magnetic_order": "none"}, "notes_on_the_results": {"notes": ["Within 1.5 eV of the Fermi level the density of states, per eV and atom and averaged over about 0.1 eV, is highest (1.65) at +0.70 eV. Within 1.5 eV of the Fermi level it is lowest (0.32) at the upper end of that range."]}, "run_times": {"this_property": ["Our DFT code, r²SCAN single point with density of states (4 atoms, 845 k-points, 5,184-point k-mesh for the density of states): 18 s on 4 vCPUs (AMD EPYC)."]}}